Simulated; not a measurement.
{"formula": "GaTaO4", "space_group": "P2/c", "property": "point defect", "of": {"defect": "O vacancy", "site": ["O", "4g", 0.229, 0.1139, 0.9206]}, "method": {"name": "r²SCAN supercell at one k-point, searched from several starting structures in PBEsol, corrected for its size, and set against HSE06's band edges, with the energies of the states that are stable or nearly so from a larger supercell of 192 atoms", "program": "VASP 6.6.1, with our DFT code for the band edges and the permittivity, and pydefect 0.10.1 for the correction", "known_error": "Seven anion vacancies' levels were 0.6 eV from measured ones on average; formation energies were 0.5 eV off for Schottky and Frenkel pairs, nearly all in halides, and a like calculation of neutral oxygen vacancies was 0.8 eV off; those tests had no larger supercell."}, "notes": ["The remaining notes are on the crystal's structure and ground state.", "In a wide-gap oxide of Ti, V, Nb, Ta, Mo or W, the gap in r²SCAN is typically 0 to 15% below the measured edge of absorption, by our tests."], "structure": {"cell": {"a": 4.595, "b": 5.574, "c": 4.966, "beta": 90.53}, "sites": [["Ga", "2e", 0, 0.1617, 0.25], ["Ta", "2f", 0.5, 0.6797, 0.25], ["O", "4g", 0.229, 0.1139, 0.9206], ["O", "4g", 0.2718, 0.386, 0.4194]], "relaxed_in": "r²SCAN", "starting_structure": "a calculated one from the Materials Cloud three-dimensional crystals database, as copied in the data set Massive Atomic Diversity"}, "values": {"host_band_gap_eV": 5.14, "stable_charges": [2, 0, -1, -2], "transition_levels": [{"charges": "+2/0", "above_valence_band_eV": 3.61, "below_conduction_band_eV": 1.53}, {"charges": "0/-1", "above_valence_band_eV": 4.73, "below_conduction_band_eV": 0.41}, {"charges": "-1/-2", "above_valence_band_eV": 4.84, "below_conduction_band_eV": 0.3}], "formation_energy_with_fermi_level_at_valence_band_top_eV": {"+2": -4.8, "+1": -1.07, "0": 2.43, "-1": 7.16, "-2": 12.0}, "formation_energy_with_fermi_level_in_mid_gap_eV": 0.34, "growth_for_these_energies": {"favours_the_defect": "most", "chemical_potentials_from_elements_at_0_K_eV": {"O": -3.54}, "in_equilibrium_with": ["elemental Ga", "solid Ta₂O₅ (structure by analogy)"]}, "opposite_growth": {"chemical_potentials_from_elements_at_0_K_eV": {"O": -1.1}, "in_equilibrium_with": ["O₂ gas at 1000 K and 1 bar"], "adds_to_formation_energy_eV": 2.44}, "unpaired_electrons": {"+2": 0, "0": 0, "-1": 1, "-2": 0}, "capture_of_a_carrier": {"charge_before": 0, "captures": "hole", "zero_phonon_line_eV": 3.49, "relaxation_energy_eV": 1.68, "mean_phonon_energy_meV": 42, "huang_rhys_factor": 39.6, "classical_barrier_to_nonradiative_capture_eV": 0.49, "emission_peak_if_radiative_eV": 1.82, "emission_width_at_300_K_eV": 0.76}}, "ground_state": {"method": "r²SCAN", "program": "our DFT code", "energy_above_hull_meV_per_atom": 0, "magnetic_order": "none"}, "notes_on_the_results": {"notes": ["Charges from +2 to −2 were calculated, in a supercell of 96 atoms whose images lie 10.7 Å apart. There, at one mean-value k-point, away from Γ, VASP relaxed 29 defect structures with PBEsol, and then, with r²SCAN, the best at each charge that the defect held. A relaxation stops, often at its first step in the second functional, once it is predicted to gain under 4 meV more in the first or 8 meV in the second, and that gain is counted. One that runs out of steps may have up to 50 meV left. The size correction (after Kumagai and Oba) uses a static permittivity of 19 to 26 by axis. Each of two sites of O had its own search through the charges. The numbers here are for the site O1, on which the defect costs least in r²SCAN, to within 0.1 eV, in mid-gap.", "Aligned by the mean electrostatic potential, HSE06's valence-band top lies 0.75 eV below r²SCAN's, and its conduction-band bottom 0.32 eV above r²SCAN's, whose gap is 4.07 eV with the supercell's settings. These values leave out spin–orbit coupling, which hardly changes the ground state's gap. Unless it is said below, a deep level stays put while those edges move, so its depth changes by that edge's shift.", "With r²SCAN, VASP also relaxed the states that are stable or nearly so in a larger supercell, of 192 atoms whose images lie 13.5 Å apart, and corrected them likewise. That changed their energies by −0.02 eV at +2, 0.00 eV at +1, 0.00 eV at 0, +0.02 eV at −1 and −0.01 eV at −2. The results include those changes, while the structures, the relaxation that follows a capture and any other state's energy are the first cell's. Counting from the valence-band top, the first cell alone gave (+2/0) at 3.60 eV; (0/−1) at 4.72 eV; (−1/−2) at 4.87 eV.", "The level (+2/0) takes more than one electron at once (negative U), and there the charge +1 lies 0.12 eV higher.", "At a charge of +2, its nearest Ta (at first 1.90 Å away) moves about 0.4 Å outwards, and its 2 nearest Ga (at first 1.97 to 2.04 Å away) move about 0.2 Å outwards. At a charge of 0, its nearest Ta (at first 1.90 Å away) moves about 0.05 Å outwards, and its 2 nearest Ga (at first 1.97 to 2.04 Å away) move by up to 0.1 Å outwards and 0.6 Å inwards. At a charge of −1, with one unpaired electron and 64% of the atoms' spin on one Ta, its nearest Ta (at first 1.90 Å away) moves about 0.15 Å inwards, and its 2 nearest Ga (at first 1.97 to 2.04 Å away) move by up to 0.5 Å inwards. At a charge of −2, its nearest Ta (at first 1.90 Å away) moves about 0.35 Å inwards, and its 2 nearest Ga (at first 1.97 to 2.04 Å away) move about 0.3 Å inwards.", "At a charge of 0 the defect can capture a hole from the valence-band top, which frees 3.49 eV. The atoms then move, by 5.5 amu^½ Å in mass-weighted distance, and give 1.68 eV to phonons, so the emission peaks at 1.82 eV. Of that relaxation, 0.35 eV is the correction for the cell's size, mostly for the ions' polarisation beyond it. The motion and its forces are only those within the cell. By the forces that set off that motion, the phonons' mean energy is 42 meV, and so the Huang–Rhys factor is 40. That makes the band 0.63 eV wide at half its height in the cold, and 0.76 eV at 300 K. The two states' parabolas cross 0.49 eV up, which is the classical barrier to capture without light. Any error in HSE06's gap passes into these energies. This capture is at the level (+1/0), 3.49 eV above the valence-band top and 1.65 eV below the conduction-band bottom. That isn't among the levels above, since the state at a charge of +1 misses being stable by 0.12 eV where it comes nearest. In that state, with one unpaired electron and 47% of the atoms' spin on one Ta and one Ga, its nearest Ta (at first 1.90 Å away) moves about 0.2 Å outwards, and its 2 nearest Ga (at first 1.97 to 2.04 Å away) move about 0.05 Å outwards. Stiff modes rule the phonons' mean energy, so the Huang–Rhys factor is a lower bound. The hole is taken from its band's edge, though by this method it first traps itself in this crystal, by 0.68 eV, which would lower the zero-phonon line by as much. In our tests in GaN, this method's emission peaks were 0.15 to 0.9 eV too low.", "The levels on the other site are only for information, and are from r²SCAN's energies in the first supercell, counted from HSE06's valence-band top. On O2 it costs 0.17 eV more in mid-gap, and has (+2/0) at 3.40 eV; (0/−1) at 4.59 eV; (−1/−2) at 4.68 eV; (−2/−3) at 5.07 eV.", "O₂ is taken as no richer than at 1000 K and 1 bar, and all else is at 0 K. With the Fermi level less than 2.40 eV above the valence-band top its energy is below zero, so it would form until it had pushed the Fermi level back.", "The level (−1/−2) lies inside r²SCAN's own conduction band, and would leave the gap if it moved with that edge to HSE06's. By this method, the last electron at a charge of −1 and −2 is bound hardly more deeply, if at all, than one that traps itself in the perfect crystal, which gains 0.27 eV with its self-interaction avoided. So it may belong or pass to the host, and those charges may not be stable. The charge −1 is stable by only 0.05 eV, which is within this method's error, so it may not be stable at all. An element's sites are numbered in the order in which the structure lists them. In such a compound of Ta, HSE06's gap may be too wide as well as too narrow, and the levels' depths err with it. The edges' error also passes into the formation energies of charged states, and of those with a shallow or localised carrier."]}, "run_times": {"this_property": ["Our DFT code, r²SCAN single point (12 atoms, 72 k-points): 7 s on 4 vCPUs (Intel Xeon 6975P-C).", "Our DFT code, HSE06 single point with band energies (12 atoms, 48 k-points, bands at 11 k-points): 92 s on 16 vCPUs (AMD EPYC).", "Our DFT code, r²SCAN single point with band energies (12 atoms, 160 k-points, bands at 4 k-points): 10 s on 4 vCPUs (AMD EPYC).", "Our DFT code, r²SCAN DFPT Γ-point phonons, permittivity and Born charges with their ground state (12 atoms, 72 k-points, further k-points of its own for the field's response): 22 s on 16 vCPUs (AMD EPYC).", "pydefect, finite-size charge corrections, 41 runs: 2 to 4 s each on 4 vCPUs, summing to 1.7 min.", "Its runs, timed or not, include those on the perfect crystal, and any on an element, but not those behind its hull of competing phases."]}}